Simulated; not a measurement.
{"formula": "Sn4Te3Se", "space_group": "Cmmm", "property": "phonon spectrum", "method": {"name": "harmonic phonons by finite displacements in r²SCAN+rVV10", "program": "Our DFT code for the forces and phonopy 4.13 for the interpolation, with our own scripts for the force constants and sums", "known_error": "In our tests of r²SCAN, 11 of 136 crystals with a measured structure had an imaginary mode, and in 7 crystals whose lowest mode was at 20i to 73i cm⁻¹, VASP's lay within 9 cm⁻¹ of it."}, "notes": ["The force constants are from frozen waves at 6 distinct wavevectors, on a superlattice that is at least 8 Å across.", "The electrons are smeared by 0.15 eV, which weakens any anomaly that comes from the Fermi surface.", "The zone's boundary is listed only where a wave doubles the cell.", "In a metal an imaginary mode can depend on the functional: in our test on a compound without moments, one of about 70i cm⁻¹ in r²SCAN was a real 75 in PBEsol.", "The k-points can move a metal's low modes far: in our tests a denser mesh raised one by half in one metal, and made a large imaginary one real in another.", "The dispersion's lines are in the reciprocal axes of the conventional cell, and run from Γ up to the wave that doubles the primitive cell. A point with * is interpolated, which is least sure for the lowest branches, and can make a real mode imaginary. On a superlattice under 10 Å across, a low mode with * can be off by half or more, as one was in our test of HfVGe.", "A negative frequency is an imaginary one.", "Wavevectors q are in the reciprocal axes of the conventional cell. After ≡ comes the shortest equivalent one.", "The values leave out spin–orbit coupling."], "caution": "Some of these results are doubtful; see the notes after them.", "values": {"has_imaginary_modes": true, "most_imaginary_frequency_cm-1": -52, "most_imaginary_at": "Γ", "highest_frequency_cm-1": 151, "optical_frequencies_at_gamma_cm-1": [-52, -51, -49, 42, 42, 58, 62, 62, 66, 66, 76, 85, 86, 105, 106, 107, 108, 115, 116, 120, 135], "frequencies_at_zone_boundary_cm-1": {"q = (1, 0, 1/2)": [-32, -29, -27, 41, 42, 43, 58, 61, 63, 65, 66, 76, 85, 85, 85, 86, 106, 107, 107, 108, 116, 116, 120, 135], "q = (1, 0, 0) ≡ (0, 1, 0)": [-20, -12, 29, 32, 33, 41, 42, 46, 56, 57, 71, 74, 80, 85, 88, 92, 102, 104, 105, 107, 108, 114, 121, 124], "q = (0, 0, 1/2)": [10, 12, 29, 46, 51, 51, 56, 58, 62, 64, 78, 80, 83, 89, 91, 100, 102, 103, 104, 105, 107, 109, 113, 124], "q = (1/2, 1/2, 0)": [37, 38, 44, 45, 58, 59, 59, 61, 66, 73, 76, 78, 84, 85, 90, 92, 104, 104, 105, 106, 114, 116, 141, 143], "q = (1/2, 1/2, 1/2)": [40, 42, 47, 54, 62, 63, 63, 63, 74, 76, 77, 81, 84, 86, 88, 92, 95, 101, 102, 102, 109, 111, 126, 127]}, "dispersion_cm-1": {"(ζ, 0, 0)": {"ζ = 0": [-52, -51, -49, 0, 0, 0, 42, 42, 58, 62, 62, 66, 66, 76, 85, 86, 105, 106, 107, 108, 115, 116, 120, 135], "ζ = 1/4*": [-21, -20, -16, 32, 36, 48, 53, 57, 58, 59, 65, 75, 76, 77, 85, 88, 98, 103, 105, 110, 110, 112, 135, 147], "ζ = 1/2*": [-23, 24, 36, 47, 49, 57, 59, 61, 63, 65, 73, 81, 85, 88, 97, 101, 102, 104, 107, 108, 111, 129, 134, 147], "ζ = 3/4*": [25, 26, 32, 32, 43, 45, 52, 56, 59, 63, 72, 86, 87, 87, 92, 94, 95, 97, 98, 111, 116, 117, 132, 139], "ζ = 1": [-20, -12, 29, 32, 33, 41, 42, 46, 56, 57, 71, 74, 80, 85, 88, 92, 102, 104, 105, 107, 108, 114, 121, 124]}, "(0, ζ, 0)": {"ζ = 0": [-52, -51, -49, 0, 0, 0, 42, 42, 58, 62, 62, 66, 66, 76, 85, 86, 105, 106, 107, 108, 115, 116, 120, 135], "ζ = 1/4*": [-48, -45, -28, 5, 7, 26, 44, 44, 58, 62, 67, 67, 70, 83, 84, 84, 101, 103, 105, 108, 112, 112, 121, 135], "ζ = 1/2*": [-39, -34, 13, 16, 41, 46, 47, 49, 60, 66, 68, 69, 76, 82, 84, 91, 92, 98, 104, 106, 109, 109, 118, 132], "ζ = 3/4*": [-26, -20, 24, 26, 36, 44, 46, 57, 58, 58, 70, 72, 79, 81, 88, 89, 102, 102, 105, 106, 108, 114, 115, 127], "ζ = 1": [-20, -12, 29, 32, 33, 41, 42, 46, 56, 57, 71, 74, 80, 85, 88, 92, 102, 104, 105, 107, 108, 114, 121, 124]}, "(0, 0, ζ)": {"ζ = 0": [-52, -51, -49, 0, 0, 0, 42, 42, 58, 62, 62, 66, 66, 76, 85, 86, 105, 106, 107, 108, 115, 116, 120, 135], "ζ = 1/8*": [-46, -36, -27, 14, 31, 39, 51, 58, 59, 60, 63, 73, 75, 76, 82, 84, 99, 104, 104, 105, 112, 113, 115, 130], "ζ = 1/4*": [-28, 27, 27, 46, 49, 60, 61, 63, 71, 73, 74, 75, 79, 85, 88, 92, 92, 94, 96, 100, 102, 108, 109, 118], "ζ = 3/8*": [20, 27, 32, 39, 51, 57, 59, 60, 67, 72, 76, 83, 84, 91, 93, 94, 96, 98, 101, 105, 106, 108, 108, 116], "ζ = 1/2": [10, 12, 29, 46, 51, 51, 56, 58, 62, 64, 78, 80, 83, 89, 91, 100, 102, 103, 104, 105, 107, 109, 113, 124]}}, "density_of_states": {"bin_width_cm-1": 10, "percent_of_modes": [0, 1, 3, 5, 6, 11, 10, 9, 13, 13, 13, 7, 3, 2, 1, 0], "percent_imaginary": 1.9}, "mean_frequency_cm-1": null, "zero_point_energy_meV_per_atom": null, "vibrational_entropy_J_per_K_mol_atoms": null, "isochoric_heat_capacity_J_per_K_mol_atoms": null}, "structure": {"cell": {"a": 8.828, "b": 12.493, "c": 4.419}, "sites": [["Sn", "4g", 0.239, 0, 0], ["Sn", "4j", 0, 0.2441, 0.5], ["Te", "2c", 0.5, 0, 0.5], ["Te", "4e", 0.25, 0.25, 0], ["Se", "2d", 0, 0, 0.5]], "relaxed_in": "r²SCAN+rVV10", "starting_structure": "a calculated one from the Alexandria database"}, "ground_state": {"method": "r²SCAN+rVV10", "program": "our DFT code", "energy_above_hull_meV_per_atom": 23, "magnetic_order": "none"}, "notes_on_the_results": {"notes": ["The imaginary modes weren't calculated again with more k-points, although too few can make one where the bands are steep.", "There are imaginary modes at 3 of the 6 wavevectors that were calculated. The lowest calculated mode is 52i cm⁻¹ at Γ. It has 56% of its kinetic energy on Sn, 22% on Se and 22% on Te, and moves the atoms mostly along c. Se moves furthest. So the crystal, as calculated, would distort at 0 K, unless zero-point motion prevents it. Heat can make such a structure stable, which harmonic phonons can't show.", "The sums over the modes don't count as values, since they need every mode to be real. With every imaginary mode, which is 1.9% of all, taken as a real one of the same size, the sums over the zone give a mean frequency of 78 cm⁻¹, a zero-point energy of 14.6 meV per atom, and at 298 K an entropy of 51.8 and a heat capacity of 24.6 J/(K·mol of atoms).", "It's calculated as a metal, without LO–TO splitting, so if the real crystal has a gap, the top of each band of modes may be too low.", "The remaining notes are on the crystal's structure and ground state.", "The ground state's bands, in r²SCAN+rVV10, touch or overlap only slightly, and that functional can close a real gap."]}, "run_times": {"this_property": ["Our DFT code, r²SCAN+rVV10 single point, 41 runs: from 10 s (8 atoms, 384 k-points) to 2.1 min (16 atoms, 192 k-points) on 16 vCPUs, summing to 38 min.", "phonopy, phonon spectrum and thermal properties from given force constants (8 atoms): 2 s on 4 vCPUs (Intel Xeon).", "phonopy, phonon density of states from given force constants (8 atoms): 2 s on 4 vCPUs (Intel Xeon).", "phonopy, phonon dispersion from given force constants (8 atoms): 2 s on 4 vCPUs (Intel Xeon).", "Together these used 10 vCPU-hours."]}}